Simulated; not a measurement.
{"formula": "VBO3", "space_group": "R-3c", "property": "relaxed structure and ground state", "method": {"name": "r²SCANh", "program": "dft", "in_general": "The crystal is relaxed with density functional theory in a plane-wave PAW code, using r²SCANh, a hybrid of r²SCAN with a tenth of exact exchange, with spin. DFT starts from a learned potential's guess (PET-MAD or PET-OMat) where that lies near the starting structure, and from the starting structure too where the guess goes far. A few collinear magnetic orders are tried wherever a moment survives, and the relaxation keeps the starting symmetry unless such an order lowers it. All this is at 0 K, for perfectly ordered crystals, without zero-point energy, spin–orbit coupling, a Hubbard U or long-range dispersion forces. Here r²SCAN relaxes each crystal first and searches its magnetic orders. r²SCANh then relaxes it again on a coarser k-mesh, and its energy is corrected to the usual mesh by the change that r²SCAN shows between the two. That leaves an error of about 2 meV per atom in an insulator, and up to 20 in a metal. Where both functionals give a crystal no moments and a gap of over 0.15 eV, and r²SCAN shows that the coarser mesh displaces its structure, that is corrected in the same way."}, "structure": {"cell": {"a": 4.612, "c": 14.503}, "sites": [["V", "6b", 0, 0, 0], ["B", "6a", 0, 0, 0.25], ["O", "18e", 0.298, 0, 0.25]], "relaxed_in": "r²SCANh", "starting_structure": "a measured one from the Crystallography Open Database", "before_relaxation": {"space_group": "R-3c", "cell": {"a": 4.62, "c": 14.509}, "sites": [["V", "6b", 0, 0, 0], ["B", "6a", 0, 0, 0.25], ["O", "18e", 0.3003, 0, 0.25]]}}, "values": {"volume_Å3_per_atom": 8.91, "density_g_per_cm3": 4.09, "band_gap_eV": 1.89, "least_direct_gap_eV": 1.96, "magnetic_order": "ferromagnetic", "net_spin_moment_μB_per_formula_unit": 2.0, "largest_atomic_spin_moment_μB": 1.6}, "measured": ["Measured at an unlisted temperature: a = 4.620 Å and c = 14.509 Å (Huppertz and Haberer, Zeitschrift für Naturforschung B 63, 713, 2008; COD 7209472). That crystal was made under high pressure. The relaxed volume is 0.4% smaller. In the measured cell, the relaxed fractional coordinates put every atom within 0.02 Å of its measured place."], "notes_on_the_results": {"notes": ["Relaxed VBO₃: space group R-3c, 10 atoms in the primitive cell, 8.91 Å³ per atom, 4.09 g/cm³", "Neighbours: V has 6 O at 2.03 Å [VO₆ octahedron]. B has 3 O at 1.37 Å. O has 1 B at 1.37 Å and 2 V at 2.03 Å. The shortest V–V distance is 3.60 Å.", "Formation energy: −2.764 eV per atom, from bcc V (space group Im-3m), α-rhombohedral B (space group R-3m) and O₂ molecules.", "Magnetism: ferromagnetic, with a net moment of 2.00 μB per formula unit (μ₀M = 0.523 T). The moments within atomic spheres, whose radii are about 0.4 of each atom's shortest bond and so grow with it, are V 1.60 μB. r²SCAN searched the magnetic orders from eight collinear starts, and its best with opposed spins was then relaxed in r²SCANh too. In r²SCANh that lies 5.3 meV per V above parallel spins. In r²SCAN itself, the best order with opposed spins lies 11.0 meV per V above parallel spins.", "r²SCAN had relaxed the crystal to 8.95 Å³ per atom.", "Band gap (r²SCANh): 1.89 eV, indirect, from a point near k = (0, 0.24, 0.7) to Γ. Both edges belong to the majority spin. The least direct gap within one spin is 1.96 eV, at Γ. On this structure r²SCAN's gap is 0.35 eV, and its least direct gap within one spin is 0.41 eV. Here k is in the reciprocal axes of the conventional cell."]}, "run_times": {"this_calculation": ["The learned potential PET-OMat, first guess at the structure, which DFT may not use (10 atoms): 8 s on 4 vCPUs (AMD EPYC).", "r²SCAN single point, 12 runs: from 5 s (10 atoms, 100 k-points, spin-polarised) to 20 s (10 atoms, 448 k-points, spin-polarised) on 4 vCPUs, summing to 1.9 min.", "r²SCAN single point, 7 runs (spin-polarised): from 6 s (20 atoms, 100 k-points, light settings) to 23 s (40 atoms, 128 k-points) on 16 vCPUs, summing to 88 s.", "r²SCAN relaxation, 2 runs (spin-polarised): 14 s (10 atoms, 200 k-points, 6 steps) and 14 s (20 atoms, 256 k-points, 5 steps) on 16 vCPUs.", "r²SCANh single point, 3 runs (spin-polarised): from 26 s (10 atoms, 108 k-points) to 43 s (20 atoms, 54 k-points) on 16 vCPUs, summing to 1.8 min.", "PBEsol+U single point, 4 runs (spin-polarised): from 5 s (10 atoms, 25 k-points) to 10 s (20 atoms, 18 k-points) on 4 vCPUs (Intel Xeon), summing to 27 s.", "PBEsol+U search for the lowest filling of the orbitals, 2 runs (spin-polarised, light settings): 16 s (10 atoms, 25 k-points) and 2.1 min (20 atoms, 18 k-points) on 4 vCPUs (Intel Xeon).", "r²SCANh single point, 2 runs (spin-polarised): 73 s (10 atoms, 108 k-points) and 3.0 min (20 atoms, 54 k-points) on 16 vCPUs.", "r²SCANh relaxation, 2 runs (spin-polarised): 45 s (10 atoms, 108 k-points, 6 steps) and 69 s (20 atoms, 54 k-points, 5 steps) on 16 vCPUs.", "r²SCAN single point with band energies (10 atoms, 448 k-points, bands at 166 k-points, spin-polarised): 9 s on 16 vCPUs (AMD EPYC).", "r²SCAN single point with band energies, 2 runs (10 atoms, 448 k-points, spin-polarised): 13 s (bands at 12 k-points) and 17 s (bands at 15 k-points) on 4 vCPUs (Intel Xeon).", "r²SCANh single point with band energies (10 atoms, 108 k-points, bands at 1 k-point, spin-polarised): 24 s on 16 vCPUs (Intel Xeon).", "Together these used 3.1 vCPU-hours."]}}